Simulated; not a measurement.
{"formula": "Y2FeAlC", "space_group": "P4/mmm", "property": "magnetocrystalline anisotropy and orbital moments", "method": {"name": "r²SCAN with spin–orbit coupling, in the projected form, by second variation, summed by tetrahedra", "program": "dft", "known_error": "On 20 ferromagnetic metals in our tests, given their measured structures and orders, it had the measured easy direction for 16 and the anisotropy constant within a factor of two for 10, but another order can reverse its sign. r²SCAN has no unique form for spins that can tilt. On 60 random magnets with small cells, in the DFT code but with smearing, older PAW data and coarser k-meshes, the spin–orbit part in its multicollinear form, which we trust less, differed from the projected form's by a median of 21%, and had the other sign for 6. In the projected form, second variation came within 10% of self-consistent runs for 56 of the 58 of those that had both."}, "notes": ["In the calculated order, spins are opposed in all of the Fe–Fe pairs at 3.76 Å and in none at 5.00 Å. The real crystal's pattern can be another.", "The anisotropy is for 0 K, and includes the dipolar energy. We haven't tested the orbital moments against measurements.", "The remaining notes are on the crystal's structure and ground state.", "r²SCAN puts the magnetic metals Cr, Fe and Co too low in energy beside many of their compounds, so one that has been made can seem unstable, most of all where that element is among its competing phases.", "r²SCAN can give a metal moments that are too large, or that the real one lacks, and can choose the wrong order."], "values": {"anisotropy_constant_MJ_per_m3": 0.22, "anisotropy_energy_meV_per_magnetic_atom": 0.13, "easy_axis": "c", "direction_is_clear_of_the_k_point_error": true, "orbital_moments_μB": {"spins along c": {"Fe": 0.059}, "spins along a": {"Fe": 0.028}}}, "structure": {"cell": {"a": 4.999, "c": 3.759}, "sites": [["Y", "2e", 0, 0.5, 0.5], ["Fe", "1a", 0, 0, 0], ["Al", "1c", 0.5, 0.5, 0], ["C", "1b", 0, 0, 0.5]], "relaxed_in": "r²SCAN", "starting_structure": "a calculated one from the Open Quantum Materials Database"}, "ground_state": {"method": "r²SCAN", "program": "dft", "energy_above_hull_meV_per_atom": 77, "magnetic_order": "antiferromagnetic"}, "notes_on_the_results": {"notes": ["Spin–orbit coupling is added to the collinear state by second variation. In r²SCAN the spin moments within atomic spheres are Fe ±2.04 μB.", "The easy axis is c. Spins at right angles to it, along a, cost 0.128 meV per magnetic atom more, so K = 0.218 MJ/m³, to within about 0.007 from the k-points and how they are summed.", "In meV per magnetic atom, the energy along a less that along c is made of +0.141 from spin–orbit coupling in second variation with smearing, +0.004 from removing the smearing and −0.017 from the dipolar fields between the atoms (without a sample's shape). Half the change in each element's spin–orbit energy is Y +0.015, Fe +0.118, Al +0.004, C −0.001. That splits what two elements cause together equally between them, and would add up to the first part if second order were exact.", "Orbital moments are means over a site's atoms, projected on orthogonalised (Löwdin) atomic orbitals, in second variation, and positive where parallel to the atom's spin.", "The dipolar part is summed over the spin density of the run without spin–orbit coupling. It leaves out each atom's field on itself, taking an atom to be all the points that lie nearest to it. With touching spheres as the atoms, it would be −0.027 meV per magnetic atom, in place of −0.017.", "In its projected form, r²SCAN sees the spin density only along the direction that is being tested, so a tilt of the spins away from that direction has no exchange field.", "The finest k-mesh has 1,728 points. The directions' energies are summed on it by tetrahedra, which have no smearing but converge more slowly with the k-mesh. The density, the spin and orbital moments and the elements' shares have a Gaussian smearing of 0.1 eV. The PAW data and the cutoff, of 561 eV, are the defaults of the DFT code."]}, "run_times": {"this_property": ["r²SCAN single point (10 atoms, 216 k-points, spin-polarised): 19 s on 4 vCPUs (Intel Xeon).", "NumPy and SciPy, dipolar sum over the spin density: 10 s on 4 vCPUs (Intel Xeon).", "r²SCAN single point with force-theorem magnetic anisotropy, continued from the converged state (10 atoms, 216 k-points, 1,728-point k-mesh for the non-self-consistent bands, spin-polarised): 2.3 min on 4 vCPUs (Intel Xeon).", "Together these used 11 vCPU-minutes."]}}